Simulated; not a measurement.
{"formula": "Sb2S3", "space_group": "Pnma", "property": "sound speeds, the Debye temperature, and rough estimates of the thermal conductivity", "method": {"name": "Christoffel's equation for sound, starting from the crystal as relaxed in PBE+D3", "program": "dft", "run_in": "PBE+D3", "by_quantity": ["Debye temperature, longitudinal speed of sound, transverse speed of sound: PBE+D3, from the elastic constants"], "in_general": "The elastic constants, from strained cells in the ground state's own method, give the speeds and the Debye temperature. Cahill's model gives the conductivity of a glass, and Slack's formula a rough one for the crystal, with no scattering calculated and the anharmonicity guessed from Poisson's ratio. In our test on 51 measured crystals, with r²SCAN's elastic constants, Slack's was typically off by a factor of 2.6, either way. The ground state's own program gives the stresses. Our own scripts fit the elastic constants to them, and apply the published formulas."}, "notes": ["Its strongest bonds join up in one direction at most, so the forces between its chains, molecules, ions or lone atoms set most of its speeds. Vibrations, which are left out, would soften those forces."], "structure": {"cell": {"a": 11.161, "b": 3.845, "c": 10.944}, "sites": [["Sb", "4c", 0.021, 0.25, 0.1737], ["Sb", "4c", 0.3456, 0.25, 0.9655], ["S", "4c", 0.0506, 0.25, 0.6266], ["S", "4c", 0.2112, 0.25, 0.3063], ["S", "4c", 0.3755, 0.25, 0.5586]], "relaxed_in": "PBE+D3", "starting_structure": "a measured one from the Crystallography Open Database"}, "values": {"longitudinal_sound_speed_of_a_polycrystal_in_km/s": 3.53, "shear_sound_speed_of_a_polycrystal_in_km/s": 2.02, "Debye_mean_of_the_sound_speeds_in_km/s": 2.19, "highest_sound_speed_in_any_direction_in_km/s": 4.49, "lowest_sound_speed_in_any_direction_in_km/s": 1.43, "acoustic_impedance_of_a_polycrystal_in_MRayl": 17.0, "Debye_temperature_from_the_elastic_constants_in_K": 227, "least_lattice_thermal_conductivity_at_300_K_by_Cahill's_model_in_W/(m_K)": 0.49, "lattice_thermal_conductivity_at_300_K_by_Slack's_formula_in_W/(m_K)": 1.4}, "notes_on_the_results": {"notes": ["Sound, from the elastic constants by the DFT code's PBE+D3: in a polycrystal 3.53 km/s lengthwise and 2.02 in shear, from a bulk modulus of 33.7 GPa, a shear modulus of 19.6 GPa and a density of 4.80 g/cm³. Its acoustic impedance is 17.0 MRayl.", "The three waves' speeds in km/s are 2.95, 1.95 and 1.43 along a; 4.48, 2.68 and 1.43 along b; 3.58, 2.68 and 1.95 along c. Over all directions they range from 1.43 to 4.49.", "Debye temperature: 227 K, from a mean speed of 2.19 km/s, which is over the single crystal's directions and weights the slowest waves most.", "Cahill's model gives 0.49 W/(m K) at 300 K for the conductivity that its lattice would have as a glass, which is roughly the least that it could have.", "Slack's formula gives 1.4 W/(m K) at 300 K, for 20 atoms in the primitive cell and a Grüneisen parameter of 1.53, which is only guessed from Poisson's ratio, 0.26. No scattering of phonons was calculated."]}, "run_times": {"this_calculation": ["PBE+D3 relaxation in a fixed cell for the elastic constants, 7 runs (20 atoms, 40 k-points): from 11 s (3 steps) to 35 s (6 steps) on 16 vCPUs, summing to 3.0 min."]}}